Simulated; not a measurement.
{"material": "amorphous SiO₂/largely crystalline HfO₂ with an oxide layer of 50% Lu and 50% Nb", "family": "dipole layers between amorphous silica and largely crystalline hafnia", "design": {"dopant": "Nb", "codopant": "Lu", "share": 50}, "added_cations_1e14_per_cm2": {"Lu": 3.63, "Nb": 3.63}, "method": "Learned potentials made this structure. NEP89 quenched the two films, and PET-MAD relaxed them, and then, with every mass set to 25 u, melted the middle of the stack at 5000 K, held it at 3200 K for 4.5 ps, cooled it to 1400 K in 9 ps and then to 100 K, and relaxed it. r²SCAN at 500 eV (PAW, Γ point, dipole correction) then relaxed it for up to 12 steps, towards 0.12 eV/Å. Atoms tagged 0 stayed where the potentials put them, and those tagged 2 moved as one body. The undoped stacks' and crystalline oxides' values were calculated beforehand in the DFT code, with the same PAW files. A threshold shift is the vacuum step of a blank, which is the same stack with a layer of HfO₂, less this stack's.", "check_against_measurements": "This method missed its check: for six elements, differences between mean shifts were 0.32 V off, where 0.25 was allowed and predicting no change gives 0.44. That supports a large change's direction, and not its size. The other quantities are unchecked. No measured shift was compared for Lu. No measured shift was compared for Nb.", "limits": "There is no silicon channel, gate metal or fixed charge, and the layer was put at the interface by hand. The potentials have no explicit long-range electrostatics. PET-MAD's energies favour large dipoles more than r²SCAN's do, so it probably exaggerates differences between layers. The slab's free faces can set its gap. The melt's height is fixed by an assumed volume for each oxide, which the added thickness mostly repeats.", "note": "This is one small glass. Its step scatters from glass to glass by 0.6 to 1.2 V, depending on the layer, so only the mean of many is a prediction. A state's shares are as the DFT code divides it among the atoms, and another division would give other shares.", "zero_of_the_shifts": "The blank only adds HfO₂ to HfO₂, which should shift nothing, yet its vacuum step lies 0.26 ± 0.05 V from that of the stack with no layer, for an unknown cause. So the zero of these shifts is unsure by about that much, and those from the blank were mostly more negative than the measured ones.", "threshold_shift_of_all_cells_V": {"mean": 0.104, "standard_error": 0.074, "cells": 128, "mean_from_the_stack_with_no_layer": 0.369}, "r2SCAN": {"vacuum_step_hafnia_less_silica_eV": -2.48, "slab_gap_eV": 2.045, "highest_filled_state_shares": {"O": 0.93, "Si": 0.05, "Hf": 0.0, "Lu": 0.02, "Nb": 0.0}, "lowest_empty_state_shares": {"O": 0.33, "Si": 0.0, "Hf": 0.06, "Lu": 0.01, "Nb": 0.6}, "threshold_shift_V": 1.19, "largest_force_left_eV_per_angstrom": 0.46, "dopants": {"Lu": {"effective_coordination_number": 5.83, "oxygen_bond_angstrom": 2.262, "share_of_its_oxygens_on_Si": 0.45, "share_of_its_oxygens_on_Hf": 0.41}, "Nb": {"effective_coordination_number": 4.64, "oxygen_bond_angstrom": 1.919, "share_of_its_oxygens_on_Si": 0.2, "share_of_its_oxygens_on_Hf": 0.65}}, "Si_O_Si_bridges": 43, "oxygens_on_one_Si": 10, "O_O_bonds": 0}, "structure_from_the_learned_potentials": {"cell_angstrom": [10.5, 10.5, 29.0], "elements": "O Si O Si O O O Si Si Si Si O O O O O O O Si O O O O O O O O Si Si O O O Si Si Si Si O O O O O Si O Si Si O O Si O O O Si Si Si O O Si O O O O O O O O O O Si Si O O Si O O O Hf Hf O O O O Hf Hf O O Hf O O O Hf Hf O Hf O O O O O O Hf Hf Hf O Hf Hf O O O O O O O O O Hf Hf Hf O O O O Hf Hf O O O Hf O O Hf O Hf Hf O Hf O O O O Hf O O O O O Lu O Nb O Lu Nb Nb Lu O O Lu Nb O O O O O O O O O O O", "tags": "000111001000100001110011001000101100001100001110000111111100111110111110122111221122221221111121112222111211111111122221222222111121212122122222111111111111111111111111", "positions_angstrom": [[5.39, 8.342, 5.736], [2.246, 3.444, 5.82], [2.34, 6.485, 7.804], [1.959, 8.788, 11.437], [9.084, 5.342, 10.436], [5.629, 7.726, 12.781], [1.194, 2.421, 5.102], [0.856, 8.887, 6.318], [7.614, 5.73, 9.607], [4.861, 2.137, 6.434], [2.404, 6.354, 6.175], [0.125, 1.775, 7.427], [9.382, 9.86, 10.479], [1.341, 10.381, 5.881], [5.27, 7.155, 8.052], [6.27, 3.005, 6.446], [5.158, 4.375, 8.295], [1.482, 5.158, 10.919], [2.608, 1.205, 10.748], [4.009, 6.121, 11.286], [3.773, 2.955, 5.527], [7.704, 4.504, 8.33], [6.768, 8.955, 14.932], [3.053, 4.318, 12.852], [3.962, 6.274, 5.806], [1.108, 8.76, 7.916], [2.298, 7.856, 10.15], [6.443, 4.4, 7.299], [5.823, 9.786, 6.35], [7.312, 9.922, 5.761], [6.851, 10.483, 10.012], [1.628, 7.661, 5.58], [3.045, 4.826, 11.282], [5.901, 1.083, 10.809], [0.986, 2.712, 8.407], [5.941, 8.342, 8.907], [6.418, 5.698, 6.307], [5.719, 9.681, 7.978], [10.471, 0.601, 12.667], [5.627, 0.475, 20.134], [4.353, 1.982, 7.986], [0.433, 1.247, 5.924], [5.031, 0.62, 5.876], [8.786, 10.09, 6.313], [9.807, 9.736, 12.046], [5.11, 8.396, 10.315], [4.651, 7.869, 15.481], [1.553, 7.498, 8.817], [9.752, 8.802, 6.05], [9.444, 0.815, 5.462], [1.853, 4.984, 5.485], [0.556, 2.1, 12.687], [0.151, 5.236, 9.956], [4.505, 7.63, 11.612], [0.512, 8.588, 12.13], [8.689, 1.836, 9.839], [5.896, 7.73, 14.352], [5.987, 2.514, 9.99], [0.121, 3.906, 9.054], [8.699, 10.322, 7.929], [7.358, 7.359, 9.238], [6.686, 5.063, 10.696], [3.618, 3.687, 10.251], [0.23, 6.648, 9.182], [1.86, 1.832, 9.452], [2.088, 3.343, 7.419], [10.03, 3.158, 12.132], [8.451, 0.309, 9.51], [4.711, 3.12, 9.166], [6.658, 1.385, 12.211], [6.483, 0.646, 16.219], [5.295, 6.881, 6.45], [8.63, 9.608, 17.802], [7.604, 0.468, 23.894], [7.276, 9.218, 22.08], [4.9, 5.764, 19.758], [10.214, 2.105, 16.177], [3.735, 6.95, 18.553], [10.045, 0.472, 23.843], [4.748, 9.224, 21.884], [6.118, 5.574, 18.224], [9.819, 5.741, 19.72], [0.914, 3.968, 22.369], [2.354, 3.966, 23.896], [4.795, 7.472, 23.842], [8.75, 5.718, 23.469], [6.824, 4.209, 16.228], [7.604, 3.968, 23.898], [2.027, 2.218, 22.081], [9.733, 2.101, 19.79], [7.17, 0.489, 18.145], [5.985, 4.002, 20.269], [7.436, 3.972, 18.25], [2.871, 9.378, 19.181], [2.354, 0.467, 23.895], [7.658, 4.052, 13.282], [9.11, 0.713, 15.323], [0.582, 0.479, 20.224], [7.276, 2.219, 22.082], [3.499, 5.717, 23.47], [3.5, 9.216, 23.469], [6.164, 3.969, 22.37], [9.103, 6.406, 15.168], [9.613, 9.282, 19.735], [1.806, 7.594, 18.466], [2.026, 9.218, 22.081], [1.082, 5.627, 18.385], [5.795, 7.516, 20.29], [3.618, 4.192, 19.341], [0.718, 3.808, 20.186], [8.829, 7.443, 19.761], [8.647, 2.206, 17.807], [3.729, 4.364, 15.686], [8.671, 3.935, 19.919], [4.764, 2.393, 19.774], [0.913, 0.468, 22.37], [8.75, 2.218, 23.471], [10.045, 3.973, 23.839], [9.999, 2.225, 21.885], [8.438, 0.51, 19.918], [7.605, 7.468, 23.895], [0.914, 7.468, 22.367], [8.75, 9.218, 23.47], [2.354, 7.466, 23.893], [9.998, 9.227, 21.884], [9.998, 5.726, 21.884], [4.794, 9.137, 19.682], [6.098, 2.338, 18.33], [0.606, 2.003, 18.202], [0.038, 5.607, 16.345], [2.026, 5.716, 22.081], [1.859, 3.672, 18.544], [6.164, 7.468, 22.369], [1.289, 5.544, 14.646], [6.163, 0.467, 22.369], [1.002, 2.492, 14.303], [7.277, 5.717, 22.083], [10.045, 7.473, 23.84], [5.779, 9.451, 18.014], [3.499, 2.217, 23.471], [4.749, 2.223, 21.887], [4.794, 3.972, 23.842], [4.795, 0.469, 23.841], [4.748, 5.726, 21.886], [4.782, 0.147, 14.334], [7.374, 0.336, 13.99], [3.011, 1.807, 18.866], [5.017, 9.933, 15.911], [0.829, 7.431, 20.203], [8.034, 3.349, 11.213], [7.94, 4.888, 14.815], [2.285, 4.07, 14.556], [5.117, 5.755, 16.36], [0.785, 7.496, 16.65], [6.396, 6.238, 14.728], [9.952, 9.294, 16.211], [1.936, 0.328, 18.08], [3.259, 8.436, 12.328], [0.588, 9.321, 18.279], [2.06, 2.039, 12.021], [0.947, 0.379, 16.404], [8.6, 9.426, 13.041], [9.075, 5.276, 17.83], [3.401, 10.47, 16.904], [1.283, 3.771, 16.569], [9.43, 3.86, 15.528], [1.961, 10.252, 10.833], [4.243, 0.924, 10.79]]}, "structure_after_r2SCAN": {"cell_angstrom": [10.5, 10.5, 29.0], "elements": "O Si O Si O O O Si Si Si Si O O O O O O O Si O O O O O O O O Si Si O O O Si Si Si Si O O O O O Si O Si Si O O Si O O O Si Si Si O O Si O O O O O O O O O O Si Si O O Si O O O Hf Hf O O O O Hf Hf O O Hf O O O Hf Hf O Hf O O O O O O Hf Hf Hf O Hf Hf O O O O O O O O O Hf Hf Hf O O O O Hf Hf O O O Hf O O Hf O Hf Hf O Hf O O O O Hf O O O O O Lu O Nb O Lu Nb Nb Lu O O Lu Nb O O O O O O O O O O O", "tags": "000111001000100001110011001000101100001100001110000111111100111110111110122111221122221221111121112222111211111111122221222222111121212122122222111111111111111111111111", "positions_angstrom": [[5.39, 8.342, 5.736], [2.246, 3.444, 5.82], [2.34, 6.485, 7.804], [1.989, 8.732, 11.425], [9.072, 5.358, 10.413], [5.699, 7.752, 12.729], [1.194, 2.421, 5.102], [0.856, 8.887, 6.318], [7.609, 5.758, 9.589], [4.861, 2.137, 6.434], [2.404, 6.354, 6.175], [0.125, 1.775, 7.427], [9.261, 9.703, 10.506], [1.341, 10.381, 5.881], [5.27, 7.155, 8.052], [6.27, 3.005, 6.446], [5.158, 4.375, 8.295], [1.473, 5.16, 10.906], [2.582, 1.146, 10.699], [4.015, 6.082, 11.348], [3.773, 2.955, 5.527], [7.704, 4.504, 8.33], [6.911, 8.713, 14.973], [2.967, 4.247, 12.834], [3.962, 6.274, 5.806], [1.108, 8.76, 7.916], [2.33, 7.806, 10.146], [6.443, 4.4, 7.299], [5.823, 9.786, 6.35], [7.312, 9.922, 5.761], [6.823, 10.43, 9.971], [1.628, 7.661, 5.58], [3.024, 4.808, 11.281], [5.858, 1.051, 10.703], [0.986, 2.712, 8.407], [5.941, 8.342, 8.907], [6.418, 5.698, 6.307], [5.719, 9.681, 7.978], [10.334, 0.548, 12.538], [5.239, 0.328, 20.016], [4.353, 1.982, 7.986], [0.433, 1.247, 5.924], [5.031, 0.62, 5.876], [8.786, 10.09, 6.313], [9.796, 9.605, 12.027], [5.086, 8.381, 10.303], [4.579, 7.81, 15.34], [1.553, 7.498, 8.817], [9.752, 8.802, 6.05], [9.444, 0.815, 5.462], [1.853, 4.984, 5.485], [0.468, 2.025, 12.558], [0.142, 5.244, 9.944], [4.525, 7.6, 11.602], [0.542, 8.521, 12.12], [8.706, 1.738, 9.867], [5.906, 7.63, 14.308], [5.982, 2.496, 9.934], [0.121, 3.906, 9.054], [8.699, 10.322, 7.929], [7.365, 7.387, 9.236], [6.664, 5.094, 10.66], [3.606, 3.674, 10.249], [0.224, 6.662, 9.184], [1.841, 1.798, 9.43], [2.088, 3.343, 7.419], [9.999, 3.147, 12.03], [8.433, 0.23, 9.506], [4.687, 3.126, 9.144], [6.59, 1.34, 12.11], [6.136, 0.65, 15.831], [5.295, 6.881, 6.45], [8.462, 9.383, 17.424], [7.215, 0.287, 23.635], [6.886, 9.037, 21.822], [4.525, 5.558, 19.485], [9.956, 1.89, 15.919], [3.391, 6.511, 18.043], [9.655, 0.292, 23.584], [4.358, 9.043, 21.626], [5.851, 5.427, 18.038], [9.514, 5.558, 19.455], [0.524, 3.787, 22.111], [1.964, 3.785, 23.637], [4.405, 7.291, 23.584], [8.36, 5.537, 23.211], [6.532, 4.006, 16.048], [7.214, 3.787, 23.64], [1.637, 2.037, 21.823], [9.418, 1.912, 19.539], [7.131, 0.382, 17.591], [5.642, 3.825, 20.004], [7.1, 3.8, 18.07], [2.777, 9.111, 18.664], [1.964, 0.286, 23.637], [7.401, 3.885, 13.156], [8.694, 0.612, 15.139], [0.189, 0.347, 20.044], [6.887, 2.038, 21.824], [3.109, 5.536, 23.212], [3.11, 9.035, 23.211], [5.774, 3.788, 22.112], [8.804, 6.318, 15.018], [9.298, 9.112, 19.428], [1.507, 7.372, 18.188], [1.636, 9.037, 21.822], [0.749, 5.412, 18.116], [5.382, 7.336, 20.009], [3.269, 3.949, 19.183], [0.386, 3.589, 19.91], [8.536, 7.274, 19.486], [8.416, 2.091, 17.524], [3.448, 4.164, 15.691], [8.346, 3.75, 19.702], [4.454, 2.17, 19.494], [0.523, 0.287, 22.112], [8.36, 2.037, 23.212], [9.655, 3.792, 23.581], [9.609, 2.044, 21.627], [8.095, 0.317, 19.542], [7.215, 7.287, 23.636], [0.524, 7.287, 22.109], [8.36, 9.037, 23.211], [1.964, 7.285, 23.635], [9.608, 9.046, 21.625], [9.608, 5.546, 21.626], [4.595, 9.054, 19.398], [5.878, 2.092, 18.139], [0.331, 1.736, 17.916], [-0.249, 5.442, 16.149], [1.637, 5.535, 21.822], [1.57, 3.433, 18.302], [5.774, 7.287, 22.111], [1.08, 5.428, 14.524], [5.773, 0.286, 22.11], [0.834, 2.334, 14.19], [6.887, 5.536, 21.825], [9.655, 7.292, 23.582], [5.55, 9.467, 17.695], [3.109, 2.036, 23.213], [4.359, 2.042, 21.628], [4.404, 3.791, 23.584], [4.405, 0.288, 23.583], [4.358, 5.545, 21.627], [4.814, -0.33, 13.946], [7.066, 0.167, 13.786], [2.736, 1.566, 18.519], [4.734, 9.82, 15.693], [0.558, 7.17, 19.954], [7.991, 3.341, 11.105], [7.66, 4.718, 14.686], [2.074, 3.939, 14.468], [4.774, 5.673, 16.243], [0.382, 7.383, 16.465], [6.138, 6.068, 14.61], [9.258, 8.856, 15.442], [1.609, 0.087, 17.664], [3.272, 8.387, 12.334], [0.444, 9.159, 18.25], [2.003, 1.947, 11.983], [0.508, 0.016, 16.11], [8.729, 9.212, 13.181], [8.74, 5.099, 17.601], [3.08, 10.407, 16.39], [0.985, 3.578, 16.359], [9.191, 3.71, 15.302], [1.951, 10.188, 10.803], [4.212, 0.896, 10.717]]}, "run_times": ["melt and quench of 2 cells with the learned potential PET-MAD, 64 runs (168 atoms): 2,389 to 7,216 s each on 4 vCPUs (AMD EPYC, Intel Xeon).", "r²SCAN relaxation, 128 runs (168 atoms): 129 to 948 s each on 16 vCPUs (AMD EPYC, Intel Xeon).", "HSE06 single point, 4 runs (168 atoms): 418 to 875 s each on 16 vCPUs (AMD EPYC, Intel Xeon)."]}